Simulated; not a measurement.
{"step": "(CH3)2NNH2* → N(CH3)2* + NH2*", "covered_by": "dmpd*, 2 in the cell, or 1.3 a nm²", "abbreviations": {"dmpd": "2,4-dimethylpentadienyl, C7H11"}, "face": "Ru(0001)", "about": "Part of a network of reactions for the thermal atomic layer deposition of Ru on itself. The slab was cut from the crystal at rev-vdW-DF2's lattice (a = 2.711, c = 4.276 Å), and is 6.4 Å thick, with its lowest 50% of atoms held. In rev-vdW-DF2's tests of this slab with Cl, CO and an adatom, a finer k-mesh than the energies' moved an energy of adsorption by up to 0.01 eV (0.5%), a wider cell (where the site was the same) by 0.01 eV (0.6%), and more held layers by 0.07 eV (3.3%), where the percentages are of those energies' mean size.", "method": "Plane-wave PAW DFT in our DFT code. rev-vdW-DF2 made the structures and vibrations, from starts that learned potentials proposed, and r²SCAN+rVV10, optB88-vdW and RPBE are single points on those structures. optB88-vdW is close kin to rev-vdW-DF2, so their agreement shows little. RPBE has no dispersion, so it binds large fragments too weakly, to the slab and to each other. A star marks what is adsorbed. Energies are electronic, with no zero-point energy unless they say so. PET-MAD ran with D3 dispersion. The slab is Ru100, with its lowest 50 atoms held, in a cell of 1.59 nm² by 25 Å, with a dipole correction. Its k-mesh is 2×2 shifted for structures and 3×3 shifted for energies, which are extrapolated from a Gaussian smearing of 0.2 eV. Each energy had a search for lower electronic states. rev-vdW-DF2's also tested for a magnet, and the other methods have spin only where it found one. In a bond or a structure the slab's atoms are marked (s) and the layer's (l), and z is from the slab's highest atom under the layer alone. Atoms count as bonded within 1.22 times the sum of their covalent radii plus 0.1 Å, and hollows of different stacking aren't told apart. Wavenumbers are with the slab held still, so by the reduced mass the stretch of a bond to one of its atoms is too low, by up to about half where that atom is much the lighter. The layer is held still too, so the stretch of a heavy atom's bond to one of its light atoms can be several times too low. The layer's copies are spectators, and whatever the equation names is added to them. Every structure has that same count, which stay whole on the slab but are arranged anew, and its energy is taken against the layer alone, as its own search arranged it, which needn't be the lowest way. What is added can squeeze the spectators into the rest of a small cell, which can cost more than on a wide face at this coverage. Only a metal atom that is added, bare or in a complex, may bond to spectators, and not if one of its ligands is their like. Any other bond to one counts as another species, and so as another step. Whether such a layer would form, or last at a process's temperature, isn't tested here. Each reactant and product is at its lowest found, in a cell of its own with the whole layer.", "the_layer_alone_in_rev-vdW-DF2": {"copies_by_their_bonds": {"C to 1 Ru (×3); C to 3 Ru (×2); H to 1 Ru": 2}}, "search": "The learned potential PET-MAD began 18 scans and 40 guesses with the bonds half made, tried tops in 64 further arrangements of the spectators, and refined the lowest. DFT tried 3 of its lowest paths, and a lower one may exist. Moves between sites, of the spectators too, are taken to be faster than the step.", "known_errors": ["Against 15 barriers of small molecules on Ru, Rh, Ir and NiAl, derived from measurements (three are those of functionals that match molecular beams, one of them RPBE), the mean absolute error was 0.41 eV (46% of the mean size) in rev-vdW-DF2, 0.50 (55%) in r²SCAN+rVV10, 0.35 (39%) in optB88-vdW and 0.16 (18%) in RPBE. On average rev-vdW-DF2 put the 7 from the gas 0.56 eV (77%) too low, the 5 splittings on the surface 0.29 eV (31%) too low and the 3 recombinations 0.28 eV (22%) too high. In rev-vdW-DF2, 29 differences between them of over 0.2 eV (0.87 on average) were 58% off, and 86% had the right sign. So rev-vdW-DF2 missed our pass mark (0.2 eV and 25%, with differences under 50% off and 85% right in sign). RPBE met it. Trends between faces are barely tested. No measured case had a halogen, a precursor or a large ligand, or was on Mo or a silicide.", "That check is of clean faces. Among spectators only two values were checked, water's binding among O on Ru and CO's barrier to burning among O on Rh (with 0.44 of a layer, against the measured 0.5), and the mean absolute error was 0.18 eV (20% of the mean size) in rev-vdW-DF2, 0.33 (37%) in r²SCAN+rVV10, 0.18 (21%) in optB88-vdW and 0.27 (30%) in RPBE. These are too few for a pass.", "A lower arrangement may exist. A fragment that is no step's reactant has seldom had such a start.", "Of 161 random states and tops on covered faces, a search twice as long from another seed found one lower by over 0.1 eV for 29 (18%), by 1.12 eV at most, and only a higher one for 25. It found one for 1 of the 2 that had none.", "In 14 random cases with no spin in the narrower cells, VASP's r²SCAN+rVV10 gave the saddles' heights over their two ends within 0.008 eV of this program's on average (1.0% of their mean size), and 0.04 eV at worst."], "outcome": "The top is a saddle that was converged on DFT's forces, with a negative curvature along its mode. DFT relaxations from its two sides gave the structures before and after it. Those could stop at 0.05 eV/Å, so either may be a shelf and no true minimum.", "top_above_the_reactants_eV": {"covered": {"rev-vdW-DF2": 0.44, "r²SCAN+rVV10": 0.46, "optB88-vdW": 0.47, "RPBE": 0.48, "range": "0.04 eV, 9% of their mean size (0.03 eV without RPBE)"}, "clean": {"rev-vdW-DF2": 0.34, "r²SCAN+rVV10": 0.44, "optB88-vdW": 0.3, "RPBE": 0.34}}, "top_above_the_free_molecule_eV": {"covered": {"rev-vdW-DF2": -1.07, "r²SCAN+rVV10": -1.23, "optB88-vdW": -1.12, "RPBE": 0.33, "range": "1.56 eV, 166% of their mean size (0.16 eV without RPBE)", "signs": "differ, but only by RPBE's"}, "clean": {"rev-vdW-DF2": -1.47, "r²SCAN+rVV10": -1.63, "optB88-vdW": -1.51, "RPBE": -0.15}}, "rise_of_the_top_from_the_clean_face_eV": {"rev-vdW-DF2": 0.4, "r²SCAN+rVV10": 0.39, "optB88-vdW": 0.39, "RPBE": 0.48, "range": "0.09 eV, 22% of their mean size (0.01 eV without RPBE)", "signs": "agree"}, "rates": {"about": "By transition-state theory, at kT/h over the highest in free energy of the top and the two sides, with no tunnelling, diffusion or count of equivalent paths. Where two fragments meet, a constant is per site, and is to be multiplied by both coverages. The adsorbate's atoms vibrate harmonically on a rigid slab, with imaginary modes and those under 50 cm⁻¹ raised to that, which understates the entropy of what is loosely bound. They leave out the layer's own vibrations and the entropy of its arrangements. The products apart have no energy here, so no rise to them is counted.", "°C": [200, 300, 400], "forward": {"rev-vdW-DF2_zero_point_change_to_the_top_eV": -0.09, "rev-vdW-DF2_prefactor_over_the_top_at_300_°C_per_s": "8.6e+12", "log10_rate_constant_per_s": {"rev-vdW-DF2": [9.1, 9.8, 10.4], "r²SCAN+rVV10": [9.0, 9.7, 10.3], "optB88-vdW": [8.9, 9.6, 10.2], "RPBE": [8.7, 9.5, 10.1], "range": [0.4, 0.3, 0.3], "range_without_RPBE": [0.2, 0.2, 0.2]}}, "from_the_gas": {"about": "Of an ideal gas that is trapped at every collision, and then either leaves or takes this step, on 15 sites a nm². It assumes a free way to where the path begins, which may be a ready hole in the layer, so the real chance may be orders of magnitude lower.", "collisions_per_site_and_s_at_10_Pa": [10000.0, 9500.0, 8700.0], "log10_chance_per_collision_if_the_way_in_is_free": {"rev-vdW-DF2": [0.0, 0.0, 0.0], "r²SCAN+rVV10": [0.0, 0.0, 0.0], "optB88-vdW": [0.0, 0.0, 0.0], "RPBE": [-8.4, -7.7, -7.2], "range": [8.4, 7.7, 7.2], "range_without_RPBE": [0.0, 0.0, 0.0]}}}, "in_rev-vdW-DF2": {"apart": {"(CH3)2NNH2*": "N to 1 Ru (×2)", "NH2*": "N to 2 Ru"}, "along_the_path": {"before": {"eV_against_the_top_on_the_structures_mesh": -0.29, "parting_N5–N10_Å": 1.49, "bonded": "N to 1 Ru (×2)"}, "top": {"eV_against_the_top_on_the_structures_mesh": 0.0, "parting_N5–N10_Å": 1.86, "bonded": "N to 1 Ru (×2)"}, "after": {"eV_against_the_top_on_the_structures_mesh": -1.78, "parting_N5–N10_Å": 3.04, "bonded": "N to 2 Ru (×2)"}}, "at_the_top": {"bonds_to_the_slab_Å": {"N5–Ru(s)": [2.13], "N10–Ru(s)": [2.04]}, "own_bonds_Å": {"C1–N5": 1.46, "N5–C6": 1.46}, "bader_charge_e": -0.13, "bader_charges_e": {"C1": 0.29, "N5": -0.74, "C6": 0.29, "N10": -0.79}, "work_function_eV": {"the_layer_alone": 3.85, "with_it": 3.31}, "wavenumbers_cm-1": "399i 70 110 136 215 218 269 284 325 351 461 497 558 827 869 891 990 1054 1099 1139 1176 1362 1381 1391 1409 1410 1421 1438 2851 2855 2921 2929 2956 2961 3289 3400", "to_the_nearest_spectators_Å": ["H11–H(l) 2.44", "H12–H(l) 2.96"], "structure_Å": "C1 0.00 0.00 2.85; H2 -0.29 0.31 3.87; H3 0.57 0.80 2.35; H4 0.66 -0.88 2.92; N5 -1.18 -0.35 2.05; C6 -2.06 -1.24 2.81; H7 -3.03 -1.34 2.29; H8 -1.60 -2.24 2.86; H9 -2.21 -0.86 3.85; N10 -2.13 1.25 1.93; H11 -1.54 1.87 2.51; H12 -2.99 1.01 2.44; Ru(s) -0.95 -0.67 -0.04; Ru(s) -2.30 1.62 -0.06; H(l) -1.28 4.20 1.83; H(l) -5.72 2.08 2.11"}}, "notes": ["Some of the clean face's values are from a cell of another width."], "doubts": ["The barrier to getting through the layer from the gas has no estimate here, and may be what limits this step."], "run_times": ["a search for a fragment's layers with the learned potential PET-MAD (244 atoms): 5,777 s on 16 vCPUs (AMD EPYC).", "anneals by molecular dynamics, and relaxations with a learned potential, and not DFT (136 atoms): 109 s on one shared H100.", "relaxations with a learned potential, and not DFT (136 atoms): 1 s on one shared H100.", "rev-vdW-DF2 relaxation of a slab in our DFT code, 4 runs (136 atoms): 282 to 364 s each on 16 vCPUs (AMD EPYC).", "rev-vdW-DF2 single point on a slab in our DFT code, with a search for lower electronic states, 4 runs (136 to 148 atoms): 92 to 2,372 s each on 16 vCPUs (AMD EPYC, Intel Xeon).", "a search for a fragment's poses with the learned potential PET-MAD (112 atoms): 613 s on 16 vCPUs (AMD EPYC).", "a search for a step's saddles with the learned potential PET-MAD, 2 runs (112 to 148 atoms): 1,405 to 2,186 s each on 16 vCPUs (AMD EPYC, Intel Xeon).", "a search for a fragment's poses among spectators with the learned potential PET-MAD (148 atoms): 554 s on 16 vCPUs (AMD EPYC).", "rev-vdW-DF2 search for a saddle and its ends in our DFT code, with the learned potential PET-MAD choosing the steps (148 atoms): 1,819 s on 16 vCPUs (AMD EPYC).", "r²SCAN+rVV10 single point on a slab in our DFT code, with a search for lower electronic states, 2 runs (136 to 148 atoms): 489 to 562 s each on 16 vCPUs (AMD EPYC, Intel Xeon).", "optB88-vdW single point on a slab in our DFT code, with a search for lower electronic states, 2 runs (136 to 148 atoms): 145 to 259 s each on 16 vCPUs (AMD EPYC, Intel Xeon).", "RPBE single point on a slab in our DFT code, with a search for lower electronic states, 2 runs (136 to 148 atoms): 95 to 117 s each on 16 vCPUs (AMD EPYC).", "rev-vdW-DF2 force constants of an adsorbate by finite differences in our DFT code, 2 runs (148 atoms): 1,142 to 2,510 s each on 16 vCPUs (AMD EPYC, Intel Xeon)."]}